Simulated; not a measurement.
{"formula": "Tl3Cu2PdBr8", "space_group": "P-3m1", "property": "Bader charges", "method": {"name": "r²SCAN+U+rVV10 (U = 3 eV on Cu), with Bader's analysis of the density", "program": "our DFT code", "known_error": "In our tests on over 100 crystals, our DFT code's and VASP's mean charges of an element differed by 0.01 e in the median, and by about 0.3 e at most, in perchlorates, where our DFT code's match a calculation with all the electrons."}, "notes": ["Sites are numbered by element in the order of the structure's list, and are given only where an element's atoms differ by 0.05 e or more.", "A Bader charge is not an oxidation state: in a salt it's usually smaller, and in an alloy it also counts how the atoms share the space.", "Our own script averages the atoms' charges, and gives any maximum of the density on a bond between two like atoms of a non-metal or metalloid to those atoms.", "Electrons between the atoms, as in an electride, count as an atom's unless the density has a maximum there.", "The values leave out spin–orbit coupling.", "The remaining notes are on the crystal's structure and ground state.", "r²SCAN+U+rVV10 can choose the wrong magnetic order, or give one to a crystal that really has none."], "caution": "The crystal's structure or ground state is in some doubt; see the notes after the results.", "values": {"mean_charges_e": {"Tl": 0.75, "Cu": 0.6, "Pd": 0.58, "Br": -0.5}, "charges_of_unlike_sites_e": {"Tl1": 0.79, "Tl2": 0.72, "Br1": -0.58, "Br2": -0.48}, "mean_basin_volumes_Å3": {"Tl": 32.1, "Cu": 14.9, "Pd": 15.7, "Br": 33.4}}, "structure": {"cell": {"a": 7.154, "c": 9.234}, "sites": [["Tl", "1a", 0, 0, 0], ["Tl", "2d", "1/3", "2/3", 0.3852], ["Cu", "2d", "1/3", "2/3", 0.8047], ["Pd", "1b", 0, 0, 0.5], ["Br", "2d", "1/3", "2/3", 0.0518], ["Br", "6i", 0.1626, 0.8374, 0.6741]], "relaxed_in": "r²SCAN+U+rVV10 (U = 3 eV on Cu)", "starting_structure": "a calculated one from the Alexandria database"}, "ground_state": {"method": "r²SCAN+U+rVV10", "program": "our DFT code", "energy_above_hull_meV_per_atom": 66, "magnetic_order": "ferromagnetic", "kind_of_order_is_decided_in_this_method": false}, "notes_on_the_results": {"notes": ["The remaining notes are on the crystal's structure and ground state.", "The magnetic order is undecided, since the lowest states are too close to rank with confidence.", "The crystal comes out as a metal with its U, which suits insulators: a U favours moments, and an order of charges or orbitals that would open a gap can be missed."]}, "run_times": {"this_property": ["Our DFT code, r²SCAN+U+rVV10 single point with Bader charges (14 atoms, 288 k-points, spin-polarised): 60 s on 16 vCPUs (Intel Xeon)."]}}